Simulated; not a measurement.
{"formula": "CsLiY2Te4", "space_group": "Cmcm", "property": "relaxed structure and formation energy", "method": {"name": "r²SCAN+rVV10", "program": "dft"}, "notes": ["A learned potential took the relaxation's first steps, and DFT finished it. No distortion of lower symmetry was looked for, except any that an order of spins or orbitals brings, so the crystal may be unstable against one.", "The values with spin–orbit coupling rest on a further run, with no atom moved. All the others leave it out.", "The hull is built from a list of measured and predicted phases of these elements, in the same method. Most of those were relaxed by a learned potential and then loosely by DFT, which in a few left the potential's cell as it was.", "In our tests the cohesive energies of 22 transition metals missed by 0.4 eV per atom on average, and a compound carries its elements' errors in proportion.", "A label such as Te1 counts that element's sites, in the structure's order.", "Our list of phases has no other structure of this formula, so none was compared.", "The gap in r²SCAN+rVV10 is typically 20 to 30% too narrow, by our tests.", "With spin–orbit coupling a gap in r²SCAN+rVV10 is usually too narrow, so it needn't be nearer the real one than the gap without."], "structure": {"cell": {"a": 4.504, "b": 15.24, "c": 15.733}, "sites": [["Cs", "4c", 0, 0.1102, 0.25], ["Li", "4c", 0, 0.8288, 0.25], ["Y", "8f", 0, 0.3668, 0.0622], ["Te", "4a", 0, 0, 0], ["Te", "4c", 0, 0.4224, 0.25], ["Te", "8f", 0, 0.2631, 0.6046]], "relaxed_in": "r²SCAN+rVV10", "before_relaxation": {"source": "a calculated one from the Alexandria database", "space_group": "Cmcm", "cell": {"a": 4.535, "b": 15.447, "c": 15.867}, "sites": [["Cs", "4c", 0, 0.1103, 0.25], ["Li", "4c", 0, 0.8288, 0.25], ["Y", "8f", 0, 0.3672, 0.0623], ["Te", "4a", 0, 0, 0], ["Te", "4c", 0, 0.4222, 0.25], ["Te", "8f", 0, 0.2616, 0.6035]]}}, "values": {"formation_energy_eV_per_atom": -1.574, "energy_above_hull_meV_per_atom": 29, "cohesive_energy_eV_per_atom": 4.21, "band_gap_eV": 1.33, "gap_is_direct": false, "least_direct_gap_eV": 1.55, "density_g_per_cm3": 5.09, "volume_Å3_per_atom": 33.75, "magnetic_order": "none", "formation_energy_with_spin_orbit_eV_per_atom": -1.566, "band_gap_with_spin_orbit_eV": 1.08, "least_direct_gap_with_spin_orbit_eV": 1.43, "dimensions_of_bonding": 3, "is_polar": false, "nearest_neighbours_Å": {"Li–Te": 2.67, "Y–Te": 3.06, "Cs–Te": 3.64}, "neighbours": {"Cs": "8 Te (2 at 3.64, 4 at 3.75 and 2 at 4.28 Å) and 3 Li (2 at 4.02 and 1 at 4.29 Å) [1 more Te at 4.76 Å]", "Li": "4 Te (2 at 2.67 and 2 at 2.68 Å) [LiTe₄ tetrahedron, angles 106 to 117°]", "Y": "6 Te (1 at 3.06, 3 at 3.07 and 2 at 3.19 Å) [YTe₆ octahedron, angles 82 to 97°]", "Te1": "4 Y at 3.19 Å and 2 Cs at 4.28 Å", "Te2": "2 Li at 2.67 Å (115° apart), 2 Y at 3.07 Å and 2 Cs at 3.64 Å", "Te3": "1 Li at 2.68 Å, 3 Y (1 at 3.06 and 2 at 3.07 Å) and 2 Cs at 3.75 Å"}, "shortest_distances_of_other_pairs_Å": {"Li–Y": 3.76}, "lowest_mixture_of_other_formulas": [{"formula": "CsYTe2", "space_group": "P6_3/mmc", "share_of_atoms": 0.5, "formation_energy_eV_per_atom": -1.673, "structure_is_by_analogy": true}, {"formula": "LiYTe2", "space_group": "R-3m", "share_of_atoms": 0.5, "formation_energy_eV_per_atom": -1.532, "structure_is_by_analogy": true}], "energy_above_that_mixture_meV_per_atom": 29}, "notes_on_the_results": {"notes": ["Through its 4 Te, Li shares edges with 4 Y, and corners with 2 Li (Li–Te–Li 115°) and 2 Y. Through its 6 Te, Y shares edges with 2 Li and 5 Y, and corners with 1 Li and 3 Y (Y–Te–Y 148 to 180°). That count leaves out Cs.", "The formation energy is relative to bcc Cs, bcc Li, hcp Y (ferromagnetic in r²SCAN+rVV10, unlike the real metal; the moments lower that metal by about 40 meV per Y atom) and trigonal Te.", "No moments survive from a start with parallel spins.", "The band gap is indirect, from Γ to the zone-boundary point k = (0, 1, 0). The least direct gap lies at a point near k = (0, 1, 0.33). Here k is in the reciprocal axes of the conventional cell."], "on_the_method": {"known_error": "On compounds with a large volume per atom in our tests, it missed measured formation enthalpies by 0.06 eV per atom and volumes by 1.7% on average. Its competing phases and elements may have used any of our builds. Put on one zero, their energies agreed within 0.13 meV per atom in nine of ten, but about one magnetic run in fifty ended in another state."}}, "run_times": {"relaxation_and_ground_state": ["The learned potential PET-MAD, first guess at the structure, which DFT may not use (16 atoms): 21 s on 4 vCPUs (Intel Xeon).", "r²SCAN+rVV10 single point, 2 runs (16 atoms): 21 s (12 k-points) and 50 s (20 k-points, spin-polarised) on 4 vCPUs (Intel Xeon).", "r²SCAN+rVV10 single point (16 atoms, 80 k-points): 19 s on 16 vCPUs (Intel Xeon).", "r²SCAN+rVV10 relaxation (16 atoms, 20 k-points, 5 steps): 16 s on 16 vCPUs (Intel Xeon).", "r²SCAN+rVV10 single point with band energies, 2 runs (16 atoms, 24 k-points): 6 s (bands at 28 k-points) and 14 s (bands at 19 k-points) on 16 vCPUs.", "r²SCAN+rVV10 single point with band energies (16 atoms, 24 k-points, bands at 7 k-points): 36 s on 4 vCPUs (Intel Xeon).", "r²SCAN+rVV10+SOC single point with band energies, 2 runs (16 atoms, 12 k-points): 30 s (bands at 11 k-points) and 31 s (with a search for the band edges over many further k-points) on 16 vCPUs (Intel Xeon).", "Together these used 39 vCPU-minutes."]}}